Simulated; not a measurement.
{"formula": "GdY2SbO7", "space_group": "Cmcm", "property": "relaxed structure and formation energy", "method": {"name": "r²SCAN", "program": "dft", "known_error": "On oxides and halides in our tests, it missed measured formation enthalpies by 0.07 eV per atom and volumes by 1% on average. Its competing phases and elements may have used any of our builds. Put on one zero, their energies agreed within 0.13 meV per atom in nine of ten, but about one magnetic run in fifty ended in another state."}, "notes": ["A learned potential took the relaxation's first steps, and DFT finished it. No distortion of lower symmetry was looked for, except any that an order of spins or orbitals brings, so the crystal may be unstable against one.", "The values with spin–orbit coupling rest on a further run, with no atom moved and the spins started along c. All the others leave it out.", "The hull is built from a list of measured and predicted phases of these elements, in the same method. Most of those were relaxed by a learned potential and then loosely by DFT, which in a few left the potential's cell as it was.", "In our tests the cohesive energies of 22 transition metals missed by 0.4 eV per atom on average, and a compound carries its elements' errors in proportion.", "A label such as O1 counts that element's sites, in the structure's order.", "Our list of phases has no other structure of this formula, so none was compared.", "The gap in r²SCAN is typically 20 to 30% too narrow, by our tests.", "r²SCAN can choose the wrong magnetic order, or give one to a crystal that really has none."], "structure": {"cell": {"a": 7.45, "b": 10.514, "c": 7.498}, "sites": [["Gd", "4a", 0, 0, 0], ["Y", "8g", 0.2343, 0.2655, 0.25], ["Sb", "4b", 0, 0.5, 0], ["O", "4c", 0, 0.1391, 0.25], ["O", "4c", 0, 0.4328, 0.25], ["O", "4c", 0, 0.8677, 0.25], ["O", "16h", 0.1949, 0.3751, 0.5298]], "relaxed_in": "r²SCAN", "before_relaxation": {"source": "a calculated one from the Open Quantum Materials Database", "space_group": "Cmcm", "cell": {"a": 7.425, "b": 10.516, "c": 7.5}, "sites": [["Gd", "4a", 0, 0, 0], ["Y", "8g", 0.2341, 0.2659, 0.25], ["Sb", "4b", 0, 0.5, 0], ["O", "4c", 0, 0.1373, 0.25], ["O", "4c", 0, 0.4311, 0.25], ["O", "4c", 0, 0.868, 0.25], ["O", "16h", 0.1976, 0.375, 0.5295]]}}, "values": {"formation_energy_eV_per_atom": -3.23, "energy_above_hull_meV_per_atom": 0, "cohesive_energy_eV_per_atom": 6.38, "band_gap_eV": 3.87, "gap_is_direct": false, "least_direct_gap_eV": 4.13, "density_g_per_cm3": 6.43, "volume_Å3_per_atom": 13.35, "magnetic_order": "antiferromagnetic", "kind_of_order_is_decided_in_this_method": true, "net_moment_μB_per_formula_unit": 0.0, "formation_energy_with_spin_orbit_eV_per_atom": -3.226, "band_gap_with_spin_orbit_eV": 3.87, "dimensions_of_bonding": 3, "is_polar": false, "nearest_neighbours_Å": {"Sb–O": 1.97, "Y–O": 2.19, "Gd–O": 2.33}, "neighbours": {"Gd": "8 O (2 at 2.33, 2 at 2.38 and 4 at 2.63 Å) [distorted GdO₈ cube]", "Y": "7 O at 2.19 to 2.48 Å", "Sb": "6 O (4 at 1.97 and 2 at 2.00 Å) [SbO₆ octahedron, angles 83 to 97°]", "O1 and O3": "2 Y at 2.19 to 2.25 Å and 2 Gd at 2.33 to 2.38 Å", "O2": "2 Sb at 2.00 Å (139° apart) and 2 Y at 2.48 Å", "O4": "1 Sb at 1.97 Å, 2 Y at 2.28 and 2.41 Å and 1 Gd at 2.63 Å"}, "shortest_distances_of_other_pairs_Å": {"Y–Y": 3.49, "Y–Sb": 3.56, "Gd–Y": 3.68, "Gd–Sb": 3.73, "Gd–Gd": 3.75, "Sb–Sb": 3.75}, "lowest_mixture_of_other_formulas": [{"formula": "Y3SbO7", "space_group": "Cmcm", "share_of_atoms": 0.667, "formation_energy_eV_per_atom": -3.247, "structure_is_from": "the Materials Project"}, {"formula": "Gd3SbO7", "space_group": "Cmcm", "share_of_atoms": 0.333, "formation_energy_eV_per_atom": -3.157, "structure_is_from": "the Materials Project"}], "energy_above_that_mixture_meV_per_atom": -13}, "measured": ["Measured on Y2GdSbO7 (pyrochlore, Fd-3m): optical gap 2.44 eV."], "notes_on_the_results": {"notes": ["Through its 8 O, Gd shares edges with 2 Gd, 8 Y and 2 Sb. Through its 7 O, Y shares edges with 4 Gd, 3 Y and 2 Sb, and corners with 1 Y and 2 Sb. Through its 6 O, Sb shares edges with 2 Gd and 4 Y, and corners with 4 Y and 2 Sb (Sb–O–Sb 139°).", "The formation energy is relative to ferromagnetic hcp Gd, hcp Y (ferromagnetic in r²SCAN, unlike the real metal; the moments lower that metal by about 40 meV per Y atom), rhombohedral Sb and O₂ molecules.", "The relaxed crystal is itself among the listed phases, one from OQMD.", "The band gap is indirect, from the zone-boundary point k = (0, 1, 0) to Γ. The least direct gap lies at Γ. Here k is in the reciprocal axes of the conventional cell."]}, "run_times": {"relaxation_and_ground_state": ["The learned potential PET-OMat, first guess at the structure, which DFT may not use (22 atoms): 11 s on 4 vCPUs (AMD EPYC).", "r²SCAN single point, 6 runs (22 atoms, spin-polarised): from 18 s (3×3×3 k-mesh, light settings) to 44 s (36 k-points) on 4 vCPUs, summing to 3.0 min.", "r²SCAN single point, 9 runs (spin-polarised): from 10 s to 29 s (both of those: 44 atoms, 18 k-points, light settings) on 16 vCPUs, summing to 2.2 min.", "r²SCAN relaxation (22 atoms, 36 k-points, spin-polarised, 6 steps): 16 s on 16 vCPUs (Intel Xeon).", "r²SCAN single point with band energies, 3 runs (22 atoms, spin-polarised): from 12 s (3×3×3 k-mesh, bands at 12 k-points) to 25 s (128 k-points, bands at 74 k-points) on 16 vCPUs, summing to 55 s.", "r²SCAN+SOC single point with band energies (22 atoms, 3×3×3 k-mesh, bands at 12 k-points): 23 s on 16 vCPUs (AMD EPYC).", "Together these used 74 vCPU-minutes."]}}